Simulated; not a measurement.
{"formula": "TeSe2", "space_group": "P1", "property": "band gap under pressure", "method": {"name": "r²SCAN+rVV10, from cells of slightly less and more volume with the shape and atoms relaxed, at 0 K", "program": "dft", "known_error": "In our tests of r²SCAN on nine mostly stiff crystals without moments, the gap's dE/d ln V was on average 1.0 eV from the measured one and its dE/dP 7 meV per GPa, though a soft crystal's error per GPa can be many times that."}, "notes": ["Its molecules, chains or layers are only weakly bound to one another, so the modulus, and any slope per GPa, is rough.", "The slopes leave out spin–orbit coupling, which can change them.", "The remaining notes are on the crystal's structure and ground state.", "Without spin–orbit coupling, a narrow gap in r²SCAN+rVV10 of a compound of Sb, Te, Hg or Tl can be too wide as well as too narrow."], "structure": {"cell": {"a": 4.347, "b": 5.297, "c": 7.586, "alpha": 90.43, "beta": 90.72, "gamma": 90.34}, "sites": [["Te", "1a", 0, 0, 0], ["Te", "1a", 0.4134, 0.6482, 0.1375], ["Se", "1a", 0.3912, 0.3296, 0.8771], ["Se", "1a", 0.5907, 0.9794, 0.5094], ["Se", "1a", 0.9226, 0.6515, 0.6199], ["Se", "1a", 0.9254, 0.3112, 0.4011]], "relaxed_in": "r²SCAN+rVV10", "starting_structure": "a calculated one from the Alexandria database"}, "values": {"gap_slope_with_pressure_meV_per_GPa": -127, "gap_slope_with_log_volume_eV": 2.18, "least_direct_gap_slope_with_log_volume_eV": 3.57, "hydrostatic_bulk_modulus_GPa": 17.1}, "ground_state": {"method": "r²SCAN+rVV10", "program": "dft", "energy_above_hull_meV_per_atom": 21, "band_gap_eV": 0.63, "band_gap_with_spin_orbit_eV": 0.59, "magnetic_order": "none"}, "notes_on_the_results": {"notes": ["With 2% less and more volume (steps of 0.02 in ln V), and the shape and atoms relaxed, the pressure changes by +0.37 and −0.32 GPa, which is a bulk modulus of 17.1 GPa. Each 1% of volume changes a by 0.47%, b by −0.12% and c by 0.65%, and the angles too.", "The r²SCAN+rVV10 gap changes by −43 meV when squeezed and by +44 meV when stretched, so dE/d ln V is 2.18 eV and dE/dP is −127.4 meV per GPa.", "The least direct gap changes by −72 meV when squeezed and by +71 meV when stretched, so its dE/d ln V is 3.57 eV and its dE/dP is −209.1 meV per GPa.", "The remaining notes are on the crystal's structure and ground state.", "The crystal lies 21 meV per atom above another structure of this formula, one from the Materials Project in space group C2."]}, "run_times": {"this_property": ["r²SCAN+rVV10 relaxation in a fixed cell, 11 runs (6 atoms, 224 k-points): from 11 s (1 step) to 34 s (5 steps) on 16 vCPUs (AMD EPYC), summing to 4.3 min.", "r²SCAN+rVV10 single point with band energies, 3 runs (6 atoms, 120 k-points, bands at 84 k-points): 9 s each on 16 vCPUs (AMD EPYC), summing to 27 s.", "Together these used 76 vCPU-minutes."]}}